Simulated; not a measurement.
{"formula": "NaHSeO4", "space_group": "P2_1/c", "property": "spin–orbit splittings at the band edges", "method": {"name": "r²SCAN with spin–orbit coupling", "program": "dft", "known_error": "In our tests on 11 semiconductors with no atom heavier than tellurium, r²SCAN's split-off energies were typically 5% under the measured ones (in Carrier and Wei, arXiv:cond-mat/0403409), while its gaps are usually too narrow, and its spin splittings have had only one test against measurement (Sakano et al., arXiv:1205.3005)."}, "notes": ["The bands, and so the gap, were made self-consistent with spin–orbit coupling, with no atom moved.", "The crystal has an inversion, which with time reversal keeps every level twofold, so no band's spins are split.", "Coordinates of k are in the reciprocal axes of the conventional cell.", "The remaining notes are on the crystal's structure and ground state.", "The gap in r²SCAN is typically 20 to 30% too narrow, by our tests."], "values": {"r²SCAN_gap_without_the_coupling_eV": 4.53, "r²SCAN_gap_with_the_coupling_eV": 4.53, "valence_top_at": "zone-boundary point k = (0.5, 0, 0)", "conduction_bottom_at": "Γ", "valence_spin_splitting_meV": 0, "valence_spin_splitting_coefficient_α_eV_Å": 0, "conduction_spin_splitting_meV": 0, "conduction_spin_splitting_coefficient_α_eV_Å": 0}, "structure": {"cell": {"a": 5.283, "b": 7.899, "c": 9.34, "beta": 111.83}, "sites": [["Na", "4e", -0.0028, 0.0019, 0.2954], ["H", "4e", 0.3731, 0.0366, 0.1317], ["Se", "4e", 0.4151, 0.7252, 0.5619], ["O", "4e", 0.2294, 0.6086, 0.0484], ["O", "4e", 0.2683, 0.2456, 0.8232], ["O", "4e", 0.2714, 0.5677, 0.6393], ["O", "4e", 0.3808, 0.6552, 0.3907]], "relaxed_in": "r²SCAN", "starting_structure": "a measured one from the Crystallography Open Database"}, "ground_state": {"method": "r²SCAN", "program": "dft", "energy_above_hull_meV_per_atom": 0, "magnetic_order": "none"}, "notes_on_the_results": {"notes": ["Without the coupling, neither edge is a threefold level that lies clear of the other bands, so no split-off energy is given."]}, "run_times": {"this_property": ["r²SCAN+SOC single point with band energies (28 atoms, 24 k-points, with a search for the band edges over many further k-points): 20 s on 16 vCPUs (AMD EPYC)."]}}